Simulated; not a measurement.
{"formula": "NiSnS", "space_group": "P2_13", "property": "Bader charges", "method": {"name": "r²SCAN, with Bader's analysis of the density", "program": "our DFT code", "known_error": "In our tests on over 100 crystals, our DFT code's and VASP's mean charges of an element differed by 0.01 e in the median, and by about 0.3 e at most, in perchlorates, where our DFT code's match a calculation with all the electrons."}, "notes": ["A Bader charge is not an oxidation state: in a salt it's usually smaller, and in an alloy it also counts how the atoms share the space.", "Our own script averages the atoms' charges, and gives any maximum of the density on a bond between two like atoms of a non-metal or metalloid to those atoms.", "Electrons between the atoms, as in an electride, count as an atom's unless the density has a maximum there.", "The values leave out spin–orbit coupling."], "caution": "The crystal's structure or ground state is in some doubt; see the notes after the results.", "values": {"mean_charges_e": {"Ni": 0.04, "Sn": 0.82, "S": -0.86}, "mean_basin_volumes_Å3": {"Ni": 12.6, "Sn": 19.1, "S": 19.3}}, "structure": {"cell": {"a": 5.884}, "sites": [["Ni", "4a", 0.022, 0.022, 0.022], ["Sn", "4a", 0.375, 0.375, 0.375], ["S", "4a", 0.6267, 0.6267, 0.6267]], "relaxed_in": "r²SCAN", "starting_structure": "a calculated one, made by putting other elements into a structure from the Materials Project or the Crystallography Open Database and relaxing it with the learned potential PET-OMat"}, "ground_state": {"method": "r²SCAN", "program": "our DFT code", "energy_above_hull_meV_per_atom": 0, "magnetic_order": "none"}, "notes_on_the_results": {"notes": ["The remaining notes are on the crystal's structure and ground state.", "The ground state's bands, in r²SCAN, touch or overlap only slightly, and that functional can close a real gap."]}, "run_times": {"this_property": ["Our DFT code, r²SCAN single point with Bader charges (12 atoms, 432 k-points): 34 s on 4 vCPUs (AMD EPYC)."]}}